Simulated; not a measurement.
{"formula": "Rb2GdTbTe4", "space_group": "P-3m1", "property": "effective masses", "method": {"name": "r²SCAN+rVV10 without spin–orbit coupling or phonons, as the bare bands' conductivity masses, averaged over each edge's carriers at 300 K", "program": "Our DFT code and BoltzTraP2 26.3.1", "known_error": "We have no test on magnets, whose masses depend strongly on the functional."}, "notes": ["A carrier's mass is the harmonic mean over directions.", "The distance to the next band is the least at one k-point, among the states within 0.1 eV of the edge.", "The masses are averaged over magnetic domains.", "Spin–orbit coupling on its heavy atoms can change the masses markedly.", "Real 4f levels, which are left out, can lie within the gap, and then take the place of a band edge.", "Spin–orbit coupling splits a degenerate valence top, and can make the holes' density-of-states mass lighter.", "The moments are held in their order, which a real crystal may have lost at 300 K. Another order, even of nearly the same energy, can halve or double a heavy mass.", "Values are capped at 50 mₑ. A heavier mass is only rough, and the interpolation's noise can make it far too light.", "The remaining notes are on the crystal's structure and ground state.", "Tb is calculated as trivalent, with its 4f electrons held in the core, so their moment and levels are left out. Its PAW file is pslibrary's, regenerated with an added f projector that was set by agreement with VASP.", "The ground state leaves out spin–orbit coupling, which may narrow its gap.", "The gap in r²SCAN+rVV10 is typically 20 to 30% too narrow, by our tests.", "r²SCAN+rVV10 can choose the wrong magnetic order, or give one to a crystal that really has none."], "structure": {"cell": {"a": 4.502, "c": 16.928}, "sites": [["Rb", "2d", "1/3", "2/3", 0.2507], ["Gd", "1a", 0, 0, 0], ["Tb", "1b", 0, 0, 0.5], ["Te", "2d", "1/3", "2/3", 0.6007], ["Te", "2d", "1/3", "2/3", 0.898]], "relaxed_in": "r²SCAN+rVV10", "starting_structure": "a calculated one from the Open Quantum Materials Database"}, "values": {"electron_mass_mₑ": 0.59, "electron_masses_by_direction_mₑ": {"in the ab plane": 0.54, "along c": 0.72}, "electron_density_of_states_mass_mₑ": 1.1, "effective_density_of_conduction_states_at_300_K_per_cm3": 2.8e+19, "distance_to_the_next_conduction_band_of_its_spin_eV": 0.01, "hole_mass_mₑ": 0.64, "hole_masses_by_direction_mₑ": {"in the ab plane": 0.43, "along c": "over 50"}, "hole_density_of_states_mass_mₑ": 1.7, "effective_density_of_valence_states_at_300_K_per_cm3": 5.7e+19, "distance_to_the_next_valence_band_of_its_spin_eV": 0.0}, "ground_state": {"method": "r²SCAN+rVV10", "program": "our DFT code", "energy_above_hull_meV_per_atom": 3, "magnetic_order_without_the_4f_moments_of_Tb": "antiferromagnetic"}, "notes_on_the_results": {"notes": ["Holes: 0.43 mₑ in the ab plane and 260 along c, with a harmonic mean of 0.64. Their density-of-states mass, with all bands and valleys, is 1.74 mₑ. Two bands of one spin meet at the edge, to within 5 meV.", "The magnetic cell is twice as large as the crystal's primitive cell. That folds the bands, so the next band can be the same one, brought from another wavevector."]}, "run_times": {"this_property": ["Our DFT code, r²SCAN+rVV10 single point with band energies, 6 runs (16 atoms, 96 k-points, spin-polarised): from 62 s (bands at 32 k-points) to 4.5 min (bands at 320 k-points) on 16 vCPUs (Intel Xeon), summing to 14 min.", "BoltzTraP2, band interpolation and Boltzmann transport (16 atoms, 32 bands, 719 irreducible k-points): 24 s on 4 vCPUs (Intel Xeon).", "Together these used 3.7 vCPU-hours."]}}